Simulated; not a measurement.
{"material": "amorphous Y₀.₆Mg₀.₄O₁.₃ on 4H-SiC", "family": "amorphous insulators on GaN and silicon carbide", "design": {"channel": "4H-SiC", "host": "Y", "guest": "Mg", "share": 0.4, "nitrogen": 0}, "what": "one cell of amorphous Y₀.₆Mg₀.₄O₁.₃", "formula": "Mg19Y28O61", "method": "Quenched from the melt with the learned potential PET-MAD, which also gave the vibrations, and relaxed with its cell in r²SCAN (our DFT code). The gap with vibrations is from one snapshot, so its difference from the gap at rest is noisy. A gap is at Γ. It passes over one filled level for every 20 anions, and up to as many empty ones that are spread over fewer than ten atoms. The optical permittivity is from r²SCAN in VASP.", "check_against_measurements": {"summary": "Barriers for holes were compared with 18 photoemission values from three groups, mostly of simple oxides on GaN. A change of insulator within one group's values was 0.63 eV off, against 1.03 eV for predicting no change, but among the metal oxides alone it was hardly better than predicting no change. Barriers for electrons failed the same check (1.6 eV off, no better than no change), and oxynitrides, the interface's own dipole and the other properties are unchecked.", "properties": {"barrier for holes": {"bar": "missed, with an error in a change of 0.63 eV, where 0.5 was allowed and predicting no change gives 1.03", "least_change_taken_as_resolved": "0.65 eV"}}, "failed": {"barrier for electrons": "an error in a change of 1.63 eV, against a bar of 0.50 and 1.60 for predicting no change"}}, "known_limit": "Against 12 measured cases on GaN and SiC, ten of this method's conduction edges were within about 0.8 eV, as often high as low. MgO's was about 3 eV too low, and that of an oxide of Al and Ti 1.5 eV too high. So a change in the barrier for electrons between insulators was no better than predicting none.", "caveats": ["By our own rule, a cell is partly crystallised if its cations' strongest Bragg peak is over half a perfect crystal's. Glassy ones have 0.15 to 0.4 of it, and some lie between.", "The hybrid's gaps of these glasses can miss those of real films by about 2 eV either way. Silica's is 9.9 eV against a measured 8.9 (Afanas'ev and Stesmans, 2000), and MgO's barriers on GaN are 2.3 eV for holes and 0.1 for electrons, against a measured 1.2 and 2.8 (Supardan and colleagues, 2019)."], "quench_ps": 13.8, "partly_crystallised": false, "density_g_cm3": 4.346, "optical_permittivity_zz": 3.515, "gap_ev": {"r2scan": 3.824, "hse06": 4.787, "dielectric_dependent_pbe0": 5.828, "dielectric_dependent_pbe0_with_vibrations": 5.563}, "cations": {"Mg": {"anions_around": 4.526, "median_bond_angstrom": 2.021}, "Y": {"anions_around": 6.214, "median_bond_angstrom": 2.282}}, "largest_force_left_ev_angstrom": 0.024, "structure_from_learned_potential": {"lattice_angstrom": [[11.454, 0.0, 0.0], [0.0, 11.454, 0.0], [0.0, 0.0, 11.454]], "sites_fractional": [["O", 0.9449, 0.7385, 0.4538], ["O", 0.6795, 0.5595, 0.4758], ["Mg", 0.0608, 0.0107, 0.6947], ["O", 0.2302, 0.9309, 0.7517], ["O", 0.2469, 0.496, 0.4628], ["Y", 0.6657, 0.4354, 0.8584], ["O", 0.5836, 0.6459, 0.1152], ["Y", 0.2795, 0.6645, 0.3609], ["O", 0.9802, 0.5115, 0.5358], ["Mg", 0.292, 0.0675, 0.6637], ["O", 0.4559, 0.571, 0.3014], ["Y", 0.1649, 0.3068, 0.8715], ["O", 0.4911, 0.3935, 0.9697], ["Y", 0.9712, 0.9437, 0.0217], ["O", 0.575, 0.805, 0.4855], ["Y", 0.5964, 0.6384, 0.6322], ["O", 0.8611, 0.2843, 0.6065], ["Y", 0.0803, 0.1759, 0.181], ["Y", 0.6158, 0.689, 0.3309], ["O", 0.5218, 0.3348, 0.4698], ["O", 0.1394, 0.7966, 0.2921], ["O", 0.4614, 0.3018, 0.1948], ["Y", 0.6954, 0.3677, 0.5527], ["Mg", 0.8754, 0.8617, 0.5673], ["Y", 0.7764, 0.2015, 0.0481], ["Mg", 0.8281, 0.6964, 0.7879], ["O", 0.4292, 0.9748, 0.5964], ["O", 0.5903, 0.1354, 0.9827], ["Y", 0.7724, 0.9523, 0.816], ["O", 0.1301, 0.0316, 0.0707], ["Y", 0.9831, 0.6999, 0.2573], ["Y", 0.7627, 0.724, 0.0822], ["Y", 0.9583, 0.5061, 0.9323], ["Mg", 0.0382, 0.6634, 0.6069], ["Mg", 0.0753, 0.7736, 0.8056], ["O", 0.8944, 0.8487, 0.1663], ["O", 0.3949, 0.8082, 0.2475], ["O", 0.6917, 0.1609, 0.4718], ["O", 0.9253, 0.6098, 0.0881], ["Mg", 0.3879, 0.505, 0.8848], ["O", 0.147, 0.2986, 0.3248], ["O", 0.0942, 0.1263, 0.8252], ["Y", 0.2407, 0.9108, 0.173], ["Mg", 0.9192, 0.4335, 0.674], ["O", 0.3441, 0.2139, 0.5962], ["O", 0.3777, 0.0116, 0.0626], ["O", 0.8906, 0.0451, 0.6903], ["Mg", 0.2086, 0.6591, 0.008], ["Mg", 0.8433, 0.1256, 0.5459], ["O", 0.7016, 0.3684, 0.273], ["Mg", 0.8478, 0.5954, 0.4533], ["O", 0.9015, 0.9869, 0.4464], ["O", 0.569, 0.2921, 0.7088], ["Mg", 0.6264, 0.1742, 0.8201], ["O", 0.9846, 0.3408, 0.1056], ["O", 0.9109, 0.8282, 0.8775], ["O", 0.7322, 0.6274, 0.9095], ["O", 0.4406, 0.1008, 0.3863], ["Y", 0.1589, 0.4354, 0.1576], ["Y", 0.8037, 0.9832, 0.2793], ["O", 0.2217, 0.2718, 0.0584], ["Y", 0.5668, 0.9719, 0.095], ["O", 0.5053, 0.786, 0.7406], ["O", 0.032, 0.8437, 0.6406], ["Y", 0.2388, 0.0209, 0.9144], ["O", 0.1495, 0.8178, 0.9756], ["Y", 0.5264, 0.1474, 0.5726], ["Mg", 0.2753, 0.5303, 0.6351], ["O", 0.2918, 0.4214, 0.7689], ["Y", 0.5473, 0.7091, 0.9078], ["Y", 0.5723, 0.4478, 0.1451], ["O", 0.9106, 0.0969, 0.1687], ["O", 0.1571, 0.064, 0.5522], ["Y", 0.0975, 0.914, 0.4464], ["O", 0.5254, 0.5548, 0.7944], ["Mg", 0.0905, 0.4357, 0.426], ["Mg", 0.9099, 0.1992, 0.7884], ["O", 0.1932, 0.6684, 0.6926], ["Mg", 0.399, 0.2988, 0.7323], ["O", 0.3375, 0.1766, 0.8441], ["Mg", 0.4315, 0.4748, 0.4449], ["O", 0.6574, 0.8621, 0.9692], ["O", 0.6716, 0.0986, 0.1961], ["O", 0.2446, 0.6094, 0.174], ["O", 0.7507, 0.499, 0.6927], ["Y", 0.3307, 0.7938, 0.6594], ["O", 0.6589, 0.8565, 0.2334], ["O", 0.7419, 0.4159, 0.0455], ["Y", 0.584, 0.2223, 0.3168], ["O", 0.747, 0.8004, 0.6733], ["O", 0.7629, 0.2655, 0.8611], ["O", 0.9912, 0.3579, 0.813], ["O", 0.9737, 0.6153, 0.7727], ["Y", 0.8581, 0.4512, 0.2009], ["O", 0.8565, 0.0691, 0.9367], ["O", 0.2784, 0.8218, 0.4761], ["Mg", 0.4127, 0.6617, 0.1482], ["O", 0.1865, 0.0386, 0.3072], ["O", 0.1446, 0.5008, 0.9723], ["Mg", 0.5851, 0.8955, 0.6399], ["O", 0.3766, 0.6528, 0.9759], ["O", 0.7942, 0.6291, 0.2796], ["O", 0.6319, 0.0427, 0.7129], ["Y", 0.4155, 0.222, 0.0307], ["O", 0.4188, 0.6065, 0.5653], ["Y", 0.4366, 0.9133, 0.4095], ["Y", 0.2593, 0.1766, 0.4255], ["O", 0.0281, 0.5139, 0.2888]]}, "structure_after_r2scan": {"lattice_angstrom": [[11.416, 0.075, 0.05], [0.075, 11.407, 0.032], [0.05, 0.032, 11.522]], "sites_fractional": [["O", 0.9455, 0.7382, 0.4534], ["O", 0.6821, 0.5588, 0.476], ["Mg", 0.0623, 0.0097, 0.6956], ["O", 0.2313, 0.9316, 0.7516], ["O", 0.2461, 0.4963, 0.4617], ["Y", 0.6654, 0.4357, 0.8593], ["O", 0.5835, 0.646, 0.1148], ["Y", 0.2788, 0.6656, 0.3604], ["O", 0.9808, 0.5111, 0.5362], ["Mg", 0.2914, 0.067, 0.6619], ["O", 0.4559, 0.5688, 0.2999], ["Y", 0.1653, 0.3067, 0.8737], ["O", 0.4896, 0.3948, 0.9715], ["Y", 0.9732, 0.9426, 0.0204], ["O", 0.5747, 0.8031, 0.4861], ["Y", 0.5958, 0.6375, 0.6319], ["O", 0.8632, 0.285, 0.6049], ["Y", 0.0804, 0.1765, 0.1813], ["Y", 0.615, 0.6875, 0.3302], ["O", 0.5236, 0.3346, 0.4704], ["O", 0.1382, 0.7987, 0.293], ["O", 0.4627, 0.3001, 0.1952], ["Y", 0.6957, 0.368, 0.5551], ["Mg", 0.8758, 0.8621, 0.5676], ["Y", 0.776, 0.2014, 0.0473], ["Mg", 0.827, 0.6956, 0.7878], ["O", 0.4294, 0.9745, 0.5948], ["O", 0.5905, 0.1361, 0.9828], ["Y", 0.773, 0.952, 0.8163], ["O", 0.1314, 0.0305, 0.072], ["Y", 0.9835, 0.7004, 0.2552], ["Y", 0.7624, 0.7252, 0.081], ["Y", 0.9573, 0.5057, 0.9324], ["Mg", 0.0382, 0.6623, 0.6061], ["Mg", 0.0731, 0.7703, 0.8045], ["O", 0.8935, 0.8491, 0.1645], ["O", 0.3951, 0.8064, 0.2502], ["O", 0.6934, 0.1593, 0.4719], ["O", 0.9255, 0.6096, 0.0876], ["Mg", 0.3865, 0.5062, 0.8844], ["O", 0.1456, 0.2984, 0.3245], ["O", 0.0933, 0.1248, 0.8273], ["Y", 0.2422, 0.9132, 0.1763], ["Mg", 0.9198, 0.4345, 0.6748], ["O", 0.3431, 0.215, 0.5968], ["O", 0.3791, 0.0107, 0.0631], ["O", 0.8913, 0.0451, 0.6907], ["Mg", 0.207, 0.6602, 0.0083], ["Mg", 0.8452, 0.1253, 0.5462], ["O", 0.701, 0.3701, 0.2717], ["Mg", 0.8499, 0.5952, 0.4513], ["O", 0.9026, 0.9876, 0.4458], ["O", 0.5676, 0.2922, 0.7088], ["Mg", 0.625, 0.1745, 0.8202], ["O", 0.9864, 0.3424, 0.1041], ["O", 0.9094, 0.8252, 0.8788], ["O", 0.7322, 0.6262, 0.9097], ["O", 0.4427, 0.1021, 0.3874], ["Y", 0.1578, 0.4359, 0.1578], ["Y", 0.8042, 0.9834, 0.2795], ["O", 0.222, 0.272, 0.0599], ["Y", 0.5688, 0.9735, 0.0955], ["O", 0.5042, 0.7855, 0.7403], ["O", 0.0327, 0.8435, 0.6397], ["Y", 0.2398, 0.02, 0.9147], ["O", 0.1464, 0.8181, 0.9709], ["Y", 0.5273, 0.1478, 0.572], ["Mg", 0.2758, 0.529, 0.6339], ["O", 0.2909, 0.4227, 0.77], ["Y", 0.5473, 0.7101, 0.9079], ["Y", 0.5715, 0.4473, 0.1447], ["O", 0.9112, 0.0974, 0.1686], ["O", 0.1567, 0.0651, 0.5522], ["Y", 0.0974, 0.915, 0.4472], ["O", 0.5248, 0.5561, 0.7954], ["Mg", 0.0899, 0.4355, 0.4256], ["Mg", 0.9111, 0.1987, 0.7881], ["O", 0.1932, 0.6677, 0.6913], ["Mg", 0.3971, 0.2981, 0.7321], ["O", 0.337, 0.1793, 0.8476], ["Mg", 0.4311, 0.4738, 0.4441], ["O", 0.6569, 0.8625, 0.9687], ["O", 0.6729, 0.0998, 0.1955], ["O", 0.2416, 0.6115, 0.1742], ["O", 0.7496, 0.4983, 0.6938], ["Y", 0.3305, 0.7929, 0.6577], ["O", 0.658, 0.8575, 0.2346], ["O", 0.7424, 0.4145, 0.0448], ["Y", 0.5863, 0.2233, 0.3183], ["O", 0.7475, 0.8011, 0.6736], ["O", 0.7622, 0.2642, 0.8598], ["O", 0.9915, 0.3576, 0.8131], ["O", 0.9727, 0.6128, 0.77], ["Y", 0.8571, 0.4521, 0.1996], ["O", 0.8556, 0.067, 0.9373], ["O", 0.2785, 0.8216, 0.4759], ["Mg", 0.4118, 0.6621, 0.1479], ["O", 0.1896, 0.0402, 0.3085], ["O", 0.1443, 0.5014, 0.9724], ["Mg", 0.5854, 0.8949, 0.6408], ["O", 0.3756, 0.6545, 0.9766], ["O", 0.7948, 0.6305, 0.2788], ["O", 0.6306, 0.0425, 0.7137], ["Y", 0.4153, 0.2222, 0.032], ["O", 0.4197, 0.6041, 0.5645], ["Y", 0.4377, 0.9136, 0.41], ["Y", 0.2596, 0.1781, 0.4258], ["O", 0.0249, 0.5128, 0.2893]]}, "run_times": ["r²SCAN and HSE06 on the channel's crystal in our DFT code (8 atoms): 8 s on 16 vCPUs (Intel Xeon).", "melt, quench and vibrations of the glass with PET-MAD, 6 runs (108 atoms): 1,832 to 1,926 s each on 4 vCPUs (AMD EPYC).", "r²SCAN relaxation of the glass in our DFT code, 6 runs (108 atoms): 109 to 269 s each on 16 vCPUs (AMD EPYC, Intel Xeon).", "levels of the glass in our DFT code, once with HSE06 and twice with dielectric-dependent PBE0, 6 runs (108 atoms): 342 to 834 s each on 16 vCPUs (AMD EPYC, Intel Xeon).", "melt and quench of the insulator on the channel with PET-MAD, 10 runs (279 atoms): 917 to 1,557 s each on 16 vCPUs (AMD EPYC, Intel Xeon).", "r²SCAN relaxation of the stack in our DFT code, 10 runs (375 atoms): 253 to 888 s each on 16 vCPUs (AMD EPYC, Intel Xeon)."]}